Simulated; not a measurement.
{"formula": "Rh5IrS8", "space_group": "F-43m", "property": "Mössbauer parameters", "of": {"nucleus": "193Ir"}, "method": {"name": "r²SCAN", "program": "dft", "known_error": "In our tests its isomer shifts missed 7 measured ones by 0.12 mm/s on average, of a range of 2.5, but none was in an alloy."}, "notes": ["The parameters are for atoms at rest. They are calculated with harder PAW data than usual. Velocities are for the γ ray of 73 keV.", "The isomer shift is against Ir metal, from the density at the nucleus by a straight line that is fitted to the measured shifts of 7 sites. So few sites make the known error itself unsure, and five of them are complex ions, which we calculated in salts of our own choice.", "The values leave out spin–orbit coupling."], "values": {"sites": {"Ir": {"isomer_shift_mm_per_s": -0.41, "quadrupole_splitting_mm_per_s": 0}}}, "structure": {"cell": {"a": 9.799}, "sites": [["Rh", "4a", 0, 0, 0], ["Rh", "16e", 0.6252, 0.6252, 0.6252], ["Ir", "4c", 0.25, 0.25, 0.25], ["S", "16e", 0.3823, 0.3823, 0.3823], ["S", "16e", 0.8668, 0.8668, 0.8668]], "relaxed_in": "r²SCAN", "starting_structure": "a calculated one from the Alexandria database"}, "ground_state": {"method": "r²SCAN", "program": "dft", "energy_above_hull_meV_per_atom": 85, "magnetic_order": "none"}, "notes_on_the_results": {"notes": ["By Löwdin's projections, Ir's d orbitals hold 7.89 electrons. These counts move charge from anions to cations, so they compare only between sites with like neighbours, and to about 0.03 electron."]}, "run_times": {"this_property": ["r²SCAN single point with electric field gradients, 2 runs (14 atoms, 800 eV cutoff): 79 s (7×7×7 k-mesh) and 2.1 min (9×9×9 k-mesh) on 4 vCPUs (Intel Xeon).", "r²SCAN single point (14 atoms, 7×7×7 k-mesh): 40 s on 4 vCPUs (Intel Xeon).", "Together these used 16 vCPU-minutes."]}}